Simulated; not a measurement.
{"formula": "Nb2Se3", "space_group": "C2/m", "property": "band gap", "method": {"name": "HSE06, without phonons or spin–orbit coupling", "program": "dft", "known_error": "In our tests HSE06 closed several narrow gaps, of up to 0.3 eV, and an optical one of 0.75 eV. A zero can also be false where the real crystal has a lower symmetry."}, "notes": ["The calculation keeps the crystal's symmetry, so it could miss a gap that needs orbitals or charges to order, or atoms to pair."], "caution": "The crystal's structure or ground state is in some doubt; see the notes after the results.", "structure": {"cell": {"a": 13.403, "b": 3.352, "c": 11.928, "beta": 123.01}, "sites": [["Nb", "4i", 0.0864, 0, 0.1396], ["Nb", "4i", 0.2507, 0, 0.6058], ["Se", "4i", 0.0828, 0, 0.3527], ["Se", "4i", 0.3183, 0, 0.2869], ["Se", "4i", 0.3967, 0, 0.0273]], "relaxed_in": "r²SCAN+rVV10", "starting_structure": "a calculated one from the Alexandria database"}, "values": {"band_gap_eV": 0.0}, "measured": ["Measured on Nb2Se3 (P21/m): band gap 0 eV (a metal, no gap)."], "ground_state": {"method": "r²SCAN+rVV10", "program": "dft", "energy_above_hull_meV_per_atom": 91, "band_gap_eV": 0.0, "magnetic_order": "none"}, "notes_on_the_results": {"notes": ["The valence and conduction bands overlap, by at least 0.19 eV.", "The remaining notes are on the crystal's structure and ground state.", "Another structure of this formula, a measured one (COD 2107255) in space group P2_1/m, lies 62 meV per atom below the crystal."]}, "run_times": {"this_property": ["HSE06 single point with band energies (10 atoms, 80 k-points, bands at 6 k-points): 33 s on 16 vCPUs (AMD EPYC).", "HSE06 single point (10 atoms, 80 k-points): 23 s on 16 vCPUs (AMD EPYC).", "Together these used 15 vCPU-minutes."]}}